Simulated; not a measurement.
{"formula": "MgGa2Se2S2", "space_group": "R-3m", "property": "point defect", "of": {"defect": "F on Se's site"}, "method": {"name": "HSE06 supercell at one k-point, with the atoms held where r²SCAN+rVV10 left them after a search in PBEsol, and corrected for its size", "program": "VASP 6.6.1, with our DFT code for the band gap and the permittivities, and pydefect 0.10.1 for the correction"}, "notes": ["Charges from +1 to −1 were calculated, in a supercell of 49 atoms whose images lie 10.1 Å apart. There, at one mean-value k-point, away from Γ, VASP relaxed ten defect structures with PBEsol, and then, with r²SCAN+rVV10, the best at each charge that the defect held. A relaxation stops, often at its first step in the second functional, once it is predicted to gain under 4 meV more in the first or 8 meV in the second, and that gain is counted. One that runs out of steps may have up to 50 meV left. The size correction (after Kumagai and Oba) uses a static permittivity of 6.6 to 10.4 by axis.", "Only the nearest neighbours are listed, so longer bonds may be left out.", "The remaining notes are on the crystal's structure and ground state.", "The gap in r²SCAN+rVV10 is typically 20 to 30% too narrow, by our tests."], "values": {"host_band_gap_eV": 2.38, "stable_charges": [1, -1], "transition_levels": [{"charges": "+1/-1", "above_valence_band_eV": 1.59, "below_conduction_band_eV": 0.79}]}, "structure": {"cell": {"a": 3.806, "c": 37.604}, "sites": [["Mg", "3a", 0, 0, 0], ["Ga", "6c", 0, 0, 0.2401], ["Se", "6c", 0, 0, 0.1227], ["S", "6c", 0, 0, 0.2982]], "relaxed_in": "r²SCAN+rVV10", "starting_structure": "a calculated one, made by putting other elements into a structure from the Materials Project or the Crystallography Open Database and relaxing it with the learned potential PET-OMat"}, "ground_state": {"method": "r²SCAN+rVV10", "program": "our DFT code", "energy_above_hull_meV_per_atom": 0, "magnetic_order": "none"}, "notes_on_the_results": {"notes": ["VASP then ran HSE06 on four of the defect's structures and on the perfect cell, with the atoms held. Those are the states that were stable in r²SCAN or might become so, and the hybrid hasn't tested any other charge. The valence-band top is the perfect cell's highest level, moved by r²SCAN's step from its k-point to the true top, and the gap of 2.4 eV is HSE06's by our DFT code.", "As the Fermi level rises through the gap, the defect's charge goes from +1 to −1. (+1/−1) lies 1.59 eV above the valence-band top and 0.79 eV below the conduction-band bottom. It takes more than one electron at once (negative U), and there the charge 0 lies 0.19 eV higher.", "Counting from the valence-band top, the study from r²SCAN+rVV10's energies, in the same gap, has (+1/0) at 1.44 eV; (0/−1) at 1.52 eV. That study's energy at a charge of 0 isn't plain r²SCAN's, whose self-interaction tends to spread a carrier. The trapped electron's energy is taken from its orbital, as calculated in the same structure without that carrier. Not all of that study's levels are settled.", "At a charge of +1, it has 2 Ga at 2.01 Å, where Se had 3 Ga at 2.46 Å (of which 1 Ga is now 3.44 Å away), and lies 0.9 Å off the site. At a charge of −1, it has 2 Ga at 1.92 to 2.07 Å, where Se had 3 Ga at 2.46 Å (of which 1 Ga is now 3.07 Å away), and lies 1.1 Å off the site, and one Ga atom has moved 0.8 Å towards the defect's site.", "With self-interaction taken out, the study in r²SCAN traps an electron 0.94 eV from the conduction-band bottom, at a charge of 0. Methods can differ by half an eV or more on such a carrier, even on one structure."], "on_the_method": {"known_error": "Twenty donors' levels were 0.13 eV from measured ones on average, but the eight deeper than 0.1 eV were 0.3 off and the worst 1.2."}}, "run_times": {"this_property": ["Our DFT code, r²SCAN single point, 2 runs (7 atoms): 6 s (100 k-points) and 8 s (256 k-points) on 4 vCPUs (AMD EPYC).", "Our DFT code, r²SCAN single point with band energies, 2 runs (7 atoms, 100 k-points): 6 s (bands at 3 k-points) and 10 s (bands at 59 k-points) on 4 vCPUs (AMD EPYC).", "Our DFT code, HSE06 single point with band energies (7 atoms, 100 k-points, bands at 2 k-points): 6.7 min on 16 vCPUs (AMD EPYC).", "Our DFT code, r²SCAN single point with band energies (7 atoms, 128 k-points, bands at 4 k-points): 10 s on 4 vCPUs (Intel Xeon).", "Our DFT code, r²SCAN DFPT Γ-point phonons, permittivity and Born charges with their ground state (7 atoms, 98 k-points, further k-points of its own for the field's response): 14 s on 16 vCPUs (AMD EPYC).", "pydefect, finite-size charge corrections, 19 runs: 2 to 3 s each on 4 vCPUs (AMD EPYC), summing to 42 s.", "Its runs, timed or not, include those on the perfect crystal, and the semilocal search for the defect's structures."]}}